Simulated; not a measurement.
{"formula": "GdCrTeO6", "space_group": "P-31c", "property": "lattice thermal conductivity", "of": {"temperature_K": 300}, "method": {"name": "the phonons' Boltzmann equation with three-phonon, four-phonon and isotope scattering but none by spins, and wave-like tunnelling between branches, on forces from r²SCAN+U", "program": "The DFT code, phono3py 4.13 and FourPhonon 1.3, with our own scripts for the force constants", "known_error": "In our test of r²SCAN near 300 K on 44 crystals that are bonded in three dimensions, it lay typically 13% above single crystals' measured values and 50% above polycrystals', and one in ten was off by a factor of 2. None of those was a metal or a magnet, or held hydrogen."}, "notes": ["The conductivity is a mean over directions, for the perfect lattice as it is at 0 K, whether or not that survives to this temperature.", "The force constants were fitted to the forces in 40 randomly displaced supercells, with Born charges found by perturbation theory with PBEsol+U, on the crystal as relaxed in that, with a U of 2.8 eV on Cr.", "The strongest bonds set the cubic forces' share, which says little of a loosely held atom.", "The carriers' medians are weighted by the heat that each mode carries, and that of the free path needn't be the product of the other two. These medians follow whichever modes still carry the heat, so more scattering can raise them.", "Branches are counted from the lowest at each wavevector.", "The phonons' mesh has 405 wavevectors, and a listed mode's share of the heat is that of all its equivalent wavevectors together. The modes nearest Γ also stand for the longer waves that the mesh misses, so their shares, and those of the lowest frequencies, depend on the mesh.", "Tunnelling between branches is in the conductivity, and is left out of the shares of the heat and of the medians.", "The crystal is taken as perfectly ordered, and any mixing of its elements on one kind of site, as in a solid solution, would usually lower the conductivity, and greatly if their masses differ widely.", "The heat capacity and the diffusivity too are the vibrations' alone.", "Wavevectors q are in the reciprocal axes of the conventional cell.", "The values leave out spin–orbit coupling.", "The remaining notes are on the crystal's structure and ground state.", "In our tests on oxides, the gap in r²SCAN with a U missed measured ones by 0.5 eV on average, and was about as often too wide as too narrow.", "r²SCAN+U can choose the wrong magnetic order, or give one to a crystal that really has none."], "caution": "The crystal's structure or ground state is in some doubt; see the notes after the results.", "structure": {"cell": {"a": 5.137, "c": 9.899}, "sites": [["Gd", "2b", 0, 0, 0], ["Cr", "2c", "1/3", "2/3", 0.25], ["Te", "2d", "2/3", "1/3", 0.25], ["O", "12i", 0.0089, 0.3684, 0.6418]], "relaxed_in": "r²SCAN+U (U = 1 eV on Cr)", "starting_structure": "a calculated one from the Materials Project"}, "values": {"conductivity_W_per_m_K": 10, "conductivity_by_axis_W_per_m_K": {"a": 11, "b": 11, "c": 8.9}, "isotopically_pure_conductivity_W_per_m_K": 10, "conductivity_in_100_nm_grains_W_per_m_K": 6.7, "conductivity_by_axis_within_one_100_nm_grain_W_per_m_K": {"a": 7.3, "b": 7.3, "c": 5.6}, "frequency_below_which_heat_is_carried_in_100_nm_grains_cm-1": {"50%": 89, "90%": 325}, "percent_of_heat_by_the_lowest_three_branches_in_100_nm_grains": 48, "lattice_thermal_diffusivity_mm2_per_s": 4.2, "isochoric_heat_capacity_MJ_per_m3_K": 2.42, "heat_carriers": {"median_free_path_nm": 39, "median_speed_km_per_s": 2.7, "median_lifetime_ps": 14, "percent_of_heat_capacity_that_carries_half_the_heat": 1.7}, "frequency_below_which_heat_is_carried_cm-1": {"50%": 72, "90%": 252}, "percent_of_heat_by_frequency_cm-1": {"0 to 50": 22, "50 to 100": 49, "100 to 150": 11, "150 to 200": 5, "200 to 250": 3, "250 to 300": 2, "300 to 350": 5, "over 350": 3}, "percent_of_heat_by_branch": {"1": 19, "2": 19, "3": 23, "4": 7, "5": 6, "6": 2, "7 to 54": 23}, "modes_that_carry_the_most_heat": [{"branch": 3, "at": "q = (1/9, 0, 0)", "equivalent_wavevectors": 6, "frequency_cm-1": 55, "speed_km_per_s": 6.3, "lifetime_ps": 36, "percent_of_heat": 7.3}, {"branch": 3, "at": "q = (1/9, 0, 1/5)", "equivalent_wavevectors": 12, "frequency_cm-1": 67, "speed_km_per_s": 6.0, "lifetime_ps": 19, "percent_of_heat": 5.6}, {"branch": 1, "at": "q = (1/9, 0, 1/5)", "equivalent_wavevectors": 12, "frequency_cm-1": 34, "speed_km_per_s": 3.1, "lifetime_ps": 63, "percent_of_heat": 5.0}, {"branch": 3, "at": "q = (0, 0, 1/5)", "equivalent_wavevectors": 2, "frequency_cm-1": 37, "speed_km_per_s": 5.4, "lifetime_ps": 95, "percent_of_heat": 4.1}, {"branch": 2, "at": "q = (1/9, 0, 1/5)", "equivalent_wavevectors": 12, "frequency_cm-1": 36, "speed_km_per_s": 3.6, "lifetime_ps": 29, "percent_of_heat": 3.1}, {"branch": 1, "at": "q = (1/9, 0, 0)", "equivalent_wavevectors": 6, "frequency_cm-1": 24, "speed_km_per_s": 2.8, "lifetime_ps": 51, "percent_of_heat": 2.0}, {"branch": 5, "at": "q = (1/9, 0, 2/5)", "equivalent_wavevectors": 12, "frequency_cm-1": 89, "speed_km_per_s": 5.0, "lifetime_ps": 12, "percent_of_heat": 2.0}, {"branch": 2, "at": "q = (1/9, 0, 0)", "equivalent_wavevectors": 6, "frequency_cm-1": 33, "speed_km_per_s": 3.9, "lifetime_ps": 23, "percent_of_heat": 1.8}], "heat_capacity_weighted_anharmonic_linewidth_percent_of_frequency": 0.8, "cubic_forces_at_classical_thermal_displacements_percent_of_harmonic": 13, "four_phonon_percent_of_heat_carrying_phonons_scattering": 4, "tunnelling_percent_of_conductivity": 3}, "ground_state": {"method": "r²SCAN+U", "program": "dft", "energy_above_hull_meV_per_atom": 0, "magnetic_order": "antiferromagnetic"}, "notes_on_the_results": {"notes": ["The forces are those of the antiferromagnetic state that was calculated, at 0 K. Its spins then have less symmetry than the crystal, so the fit averages the force constants over their domains, and misses the harmonic forces by 0.9%. Heat that the spins carry is left out, and so is their scattering of phonons. That scattering would lower the lattice's part, above all where the spins are disordered. In our test at 300 K, MnF₂, MnO and MnTe, and NiO and Fe₂O₃ with a U, came out at 0.7 to 1.4 times their measured conductivities, but Cr₂O₃ at 3.4 times.", "The conductivity would be 4% higher without four-phonon scattering, and 1% higher in the relaxation-time approximation.", "Our own correction for the longest sound waves, which phono3py's mesh samples poorly, gives 12% of the conductivity.", "The grains' walls are taken to scatter every phonon. The conductivity in grains includes 0.30 W/(m K) of tunnelling, which was calculated again with the walls' scattering added to the modes' widths. The values by axis within one grain include tunnelling.", "By the fitted force constants, the lowest optical mode at Γ is 102 cm⁻¹, moving the atoms mostly perpendicular to c, with 99% of its kinetic energy on Gd; and the lowest mode of the waves that double the cell, at M, is 50 cm⁻¹, moving the atoms mostly perpendicular to c, with 63% of its kinetic energy on Gd, 19% on Te and 12% on O. A mode can be low because its atoms are heavy, so these shares needn't show which atom is held most loosely.", "A separate calculation of its harmonic spectrum, by frozen waves, found no imaginary mode at its own wavevectors.", "The remaining notes are on the crystal's structure and ground state.", "Learned potentials relaxed some other structures of this formula and put them higher, and DFT didn't calculate them, so one may still be lower."]}, "run_times": {"this_property": ["Drawing of randomly displaced supercells: 4 s on 4 vCPUs (AMD EPYC).", "r²SCAN+U single point, 44 runs (spin-polarised): from 28 s (108 atoms, 3 k-points) to 2.5 min (180 atoms, 4 k-points) on 16 vCPUs (AMD EPYC), summing to 54 min.", "PBEsol+U single point (36 atoms, 24 k-points, spin-polarised): 40 s on 4 vCPUs (AMD EPYC).", "PBEsol+U single point (36 atoms, 90 k-points, spin-polarised): 20 s on 16 vCPUs (AMD EPYC).", "PBEsol+U relaxation (36 atoms, 24 k-points, spin-polarised, 5 steps): 16 s on 16 vCPUs (AMD EPYC).", "PBEsol+U single point with band energies, 2 runs (36 atoms, 90 k-points, spin-polarised): 32 s (bands at 11 k-points) and 43 s (bands at 48 k-points) on 16 vCPUs (AMD EPYC).", "PBEsol+U DFPT permittivity and Born charges with their ground state (36 atoms, 45 k-points, further k-points of its own for the field's response, spin-polarised): 2.0 min on 16 vCPUs (AMD EPYC).", "phono3py and FourPhonon, phonon Boltzmann transport with three-phonon scattering and randomly sampled four-phonon processes, after a fit of force constants to given forces (18 atoms, 405 three-phonon q-points): 4.5 min on 16 vCPUs (AMD EPYC).", "Together these used 17 vCPU-hours."]}}